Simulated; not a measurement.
{"formula": "AgC2N5", "space_group": "P2_1/c", "property": "spin–orbit splittings at the band edges", "method": {"name": "r²SCAN with spin–orbit coupling", "program": "dft", "known_error": "In our tests on 11 semiconductors with no atom heavier than tellurium, r²SCAN's split-off energies were typically 5% under the measured ones (in Carrier and Wei, arXiv:cond-mat/0403409), while its gaps are usually too narrow, and its spin splittings have had only one test against measurement (Sakano et al., arXiv:1205.3005)."}, "notes": ["The bands, and so the gap, were made self-consistent with spin–orbit coupling, with no atom moved.", "The crystal has an inversion, which with time reversal keeps every level twofold, so no band's spins are split.", "Coordinates of k are in the reciprocal axes of the conventional cell.", "The remaining notes are on the crystal's structure and ground state.", "The gap in r²SCAN is typically 20 to 30% too narrow, by our tests."], "caution": "The crystal's structure or ground state is in some doubt; see the notes after the results.", "structure": {"cell": {"a": 7.888, "b": 7.632, "c": 9.709, "beta": 135.05}, "sites": [["Ag", "4e", 0.1037, 0.0438, 0.3641], ["C", "4e", 0.3767, 0.6837, 0.6521], ["C", "4e", 0.4588, 0.1835, 0.8642], ["N", "4e", 0.1072, 0.738, 0.1358], ["N", "4e", 0.1909, 0.607, 0.723], ["N", "4e", 0.2208, 0.6866, 0.089], ["N", "4e", 0.3605, 0.5545, 0.7356], ["N", "4e", 0.324, 0.1806, 0.8773]], "relaxed_in": "r²SCAN", "starting_structure": "a calculated one from the Materials Cloud three-dimensional crystals database, as copied in the data set Massive Atomic Diversity"}, "values": {"r²SCAN_gap_without_the_coupling_eV": 3.08, "r²SCAN_gap_with_the_coupling_eV": 3.06, "valence_top_at": "near k = (0.17, 0, −0.17)", "conduction_bottom_at": "near k = (0, 0.42, 0)", "valence_spin_splitting_meV": 0, "valence_spin_splitting_coefficient_α_eV_Å": 0, "conduction_spin_splitting_meV": 0, "conduction_spin_splitting_coefficient_α_eV_Å": 0}, "ground_state": {"method": "r²SCAN", "program": "dft", "energy_above_hull_meV_per_atom": 481, "magnetic_order": "none"}, "notes_on_the_results": {"notes": ["Without the coupling, neither edge is a threefold level that lies clear of the other bands, so no split-off energy is given.", "The remaining notes are on the crystal's structure and ground state.", "The crystal's relaxation moved far from the starting structure."]}, "run_times": {"this_property": ["r²SCAN+SOC single point with band energies (32 atoms, 24 k-points, with a search for the band edges over many further k-points): 23 s on 16 vCPUs (AMD EPYC)."]}}